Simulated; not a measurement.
{"formula": "KCd2IO6", "space_group": "R3", "property": "Bader charges", "method": {"name": "r²SCAN, with Bader's analysis of the density", "program": "our DFT code", "known_error": "In our tests on over 100 crystals, our DFT code's and VASP's mean charges of an element differed by 0.01 e in the median, and by about 0.3 e at most, in perchlorates, where our DFT code's match a calculation with all the electrons."}, "notes": ["A Bader charge is not an oxidation state: in a salt it's usually smaller, and in an alloy it also counts how the atoms share the space.", "Our own script averages the atoms' charges, and gives any maximum of the density on a bond between two like atoms of a non-metal or metalloid to those atoms.", "The values leave out spin–orbit coupling.", "The remaining notes are on the crystal's structure and ground state.", "The gap of an oxide of Zn, Cd, In or tetravalent Sn in r²SCAN is often half the real one."], "values": {"mean_charges_e": {"K": 0.85, "Cd": 1.36, "I": 3.59, "O": -1.19}, "mean_basin_volumes_Å3": {"K": 17.1, "Cd": 15.8, "I": 8.7, "O": 14.3}}, "structure": {"cell": {"a": 5.718, "c": 15.212}, "sites": [["K", "3a", 0, 0, 0], ["Cd", "3a", 0, 0, 0.2117], ["Cd", "3a", 0, 0, 0.7271], ["I", "3a", 0, 0, 0.5198], ["O", "9b", 0.0555, 0.3866, 0.1188], ["O", "9b", 0.0903, 0.6962, 0.2637]], "relaxed_in": "r²SCAN", "starting_structure": "a calculated one from the Alexandria database"}, "ground_state": {"method": "r²SCAN", "program": "our DFT code", "energy_above_hull_meV_per_atom": 0, "magnetic_order": "none"}, "run_times": {"this_property": ["Our DFT code, r²SCAN single point with Bader charges (10 atoms, 320 k-points): 21 s on 4 vCPUs (AMD EPYC)."]}}